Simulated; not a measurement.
{"film": "amorphous Ga–Zn oxide (Ga:Zn = 2:1)", "defect": "one H in an oxygen vacancy", "method": "Plane-wave PAW DFT in VASP 6.6.1, with the potentials In_d, Ga_d_GW, Zn, O and H, at 450 eV, in a periodic amorphous cell of about 72 metal atoms, made self-consistent at the one k-point (¼, ¼, ¼). Each run begins with a rough one in PBEsol, which in a charged cell gives a BRMIX warning, as it starts from neutral atoms. Every run is a single point at a structure that r²SCAN relaxed in our DFT code, in a cell that a learned potential had quenched. A defect's structure is a minimum from a search about one site. It needn't be the lowest there, nor its charge the stable one. The cell has one defect for about 100 O, and a uniform background cancels any charge. Its O are matched to the perfect film's by the least movement, which also names any vacant site, and a distance from the defect is from the nearest of that site and its H. r²SCAN and LAK are meta-GGAs, and HSE06 is a screened hybrid. A hyperfine coupling, as ESR or ENDOR sees it, is between the cell's one unpaired electron and a nucleus, with the atoms at rest, scalar relativity and no spin–orbit coupling. It has an isotropic (Fermi contact) part and a dipolar one, and its principal values include both. The core's polarisation is included for O, and left out for the metals. The nuclear g-factors are 5.586 for ¹H, −0.758 for ¹⁷O, 1.231 for ¹¹⁵In, 1.344 for ⁶⁹Ga and 0.350 for ⁶⁷Zn, from PySCF's table. An atom's spin is that within its own sphere, so the atoms' spins add up to less than one, and H's small sphere holds only about 37% of a neutral H atom's. The spread is the share of the atoms over which the spin lies, by the participation ratio of their spins' sizes. The pattern's standard deviation is that in field of all the ESR lines together, resolved splittings included, from the couplings of all the cell's In, Ga and H, taken as those isotopes, over all directions, at a g of 2 and in a much greater field. It isn't one line's width, and where one nucleus gives most of it, ESR may see separate lines. In, Ga and Zn count as bonded to O within 2.65, 2.35 and 2.5 Å, and to H within 2.45, 2.2 and 2.25, and H to O within 1.3.", "film's_making": "The film is modelled by 8 cubic, periodic and stoichiometric cells of 168 atoms, with no surface and no hydrogen of their own. A learned potential cooled each from a melt, at 10 K/ps from 1,900 to 700 K, at no pressure. r²SCAN relaxed the cells to zero pressure, though a cube keeps a shear stress of about 1 GPa, and aged them: it put a vacancy (neutral, and +2) or a proton at each O, or a hydride beside each metal atom, relaxed, undid that and relaxed again, and kept any form that was over 0.04 eV lower with no O–O or metal–metal bond. A wider search can still find lower ones. A sputtered or ALD film isn't made so, and its structure may differ.", "known_errors": "Such a form is almost never the stable one, and many sites have none. Of about 2,100, 99% lay over the mean of the two neighbouring charges in HSE06, and a neutral H atom by 1.7 to 3.2 eV. In eight small radicals in r²SCAN, each element's largest principal values were on average within 3% of those of PySCF with all electrons. In another, whose spin lies in a p orbital of O, r²SCAN's isotropic part there was 50% too large, and HSE06's 4%. At a Zn with spin in its d shell, the core's term that is left out can exceed the isotropic coupling. In six defects' cells in r²SCAN, four k-points moved the largest isotropic coupling by at most 3%, though in three the gap closed, so a larger cell, which wasn't tried, might not hold the electron so. LAK's and HSE06's values are at r²SCAN's structure, and would differ at their own. No second code has repeated a film.", "lab_check": "Against the largest principal values at ten nuclei, of interstitial Zn in ZnSe, H in CaF₂, muonium in MgO and the radicals ZnH, GaO and InO, HSE06's median miss was 5%, with eight within 30%, which passes our bars of 15% and three quarters. r²SCAN's was 5%, and LAK's 6%. But the only Ga and In among them, in GaO and InO, were 46 and 68% too small in HSE06, 30 and 44% in r²SCAN, and 10 and 12% in LAK. We found no measured coupling of a vacancy, or in a film.", "series": "Hyperfine couplings: single H atoms in oxygen vacancies in amorphous Ga–Zn oxide (Ga:Zn = 2:1)", "cell": {"name": "cell 8, site 138", "atoms_with_no_defect": "Ga48 Zn24 O96", "side_Å": 12.94, "film's_density_g/cm³": 5.08}, "charge": "0", "hydrogen_is": "H on metal", "metals_about_the_vacant_site_in_the_perfect_film": "Ga2Zn2", "atoms_within_4_Å_of_the_defect_or_described_below,_by_their_numbers_in_this_cell,_xyz_in_Å": "the vacant site: -0.12 -0.37 0.33; H 167: 0.00 0.00 0.00; Zn 68: 1.27 0.94 0.51; Ga 2: -0.17 -0.95 -1.55; O 113: -1.89 -0.64 1.88; Zn 48: -2.37 0.40 0.17; Ga 13: -0.50 -1.93 2.10; O 148: -1.80 -0.05 -1.59; O 103: 1.07 -2.18 -0.75; O 105: 2.82 -0.24 -0.01; O 117: 0.35 1.37 2.53; O 162: 1.07 -1.36 2.85; O 85: 1.07 -0.24 -2.81; O 157: -0.75 -3.28 0.92; O 143: 1.27 2.95 0.57; Ga 30: 2.27 1.14 -2.15; Zn 63: -1.38 0.84 3.24; O 160: -0.93 -2.65 -2.07; Ga 17: 2.81 -1.78 -1.05; Ga 12: 0.00 -3.72 -0.74; O 122: -2.62 2.21 0.90; O 73: -0.96 3.20 -1.36; Zn 64: 1.84 0.50 3.42; Ga 39: 0.83 3.62 -1.08; Ga 47: 0.75 3.16 2.33; Ga 4: 4.10 -0.22 1.34; Ga 44: 3.32 4.13 -2.94; Ga 24: 1.68 -1.23 -4.33; O 110: 1.89 2.97 -2.49", "about_this_form": ["In r²SCAN this form's highest filled level lies over the conduction edge or within 0.3 eV of it, so in a larger cell the band may take its electrons."], "electrons": "one more than O²⁻, OH⁻, H⁻ and H₂ need", "spin's_spread": {"r²SCAN": 0.038, "LAK": 0.037, "HSE06": 0.032}, "atom_with_the_most_spin_in_its_sphere": {"r²SCAN": "Ga 30", "LAK": "Ga 30", "HSE06": "Ga 30"}, "nuclei,_which_are_any_H_and_the_atoms_with_the_most_spin_or_contact_density": [{"nucleus": "¹H of atom 167", "neighbours_(and_how_many_O_each_metal_has)": "Zn at 1.66 Å (3 O), Ga at 1.83 Å (4 O); nearest O at 2.40 and 2.54 Å", "spin_in_s,_p_and_d": {"r²SCAN": "0.017 0.000 0.000", "LAK": "0.015 0.000 0.000", "HSE06": "0.014 0.000 0.000"}, "isotropic_coupling_MHz": {"r²SCAN": 66.3, "LAK": 61.5, "HSE06": 55.3}, "principal_values_MHz": {"r²SCAN": [63.5, 65.0, 70.5], "LAK": [58.5, 60.0, 65.8], "HSE06": [52.1, 53.4, 60.3]}}, {"nucleus": "⁶⁹Ga of atom 30", "neighbours": "O at 1.87, 1.91 and 1.94 Å; nearest metal Zn at 2.85 Å", "from_the_defect_Å": 3.33, "in_the_perfect_film": "O at 1.85, 1.86, 1.90 and 1.91 Å; nearest metal Ga at 2.78 Å", "moved_from_there_Å": 0.8, "spin_in_s,_p_and_d": {"r²SCAN": "0.141 0.076 0.010", "LAK": "0.145 0.078 0.009", "HSE06": "0.151 0.080 0.013"}, "isotropic_coupling_MHz": {"r²SCAN": 2858, "LAK": 2944, "HSE06": 3005}, "principal_values_MHz": {"r²SCAN": [2806, 2806, 2961], "LAK": [2884, 2886, 3060], "HSE06": [2948, 2949, 3117]}}, {"nucleus": "¹⁷O of atom 110", "neighbours_(and_how_many_O_each_metal_has)": "Ga at 1.87 Å (4 O), Ga at 1.90 Å (5 O), Ga at 1.91 Å (3 O)", "from_the_defect_Å": 4.31, "in_the_perfect_film": "Ga at 1.86 Å (4 O), Ga at 1.90 Å (4 O), Ga at 1.95 Å (5 O)", "moved_from_there_Å": 0.19, "spin_in_s,_p_and_d": {"r²SCAN": "0.014 0.069 0.000", "LAK": "0.013 0.073 0.000", "HSE06": "0.014 0.069 0.000"}, "isotropic_coupling_MHz": {"r²SCAN": -128, "LAK": -127, "HSE06": -131}, "principal_values_MHz": {"r²SCAN": [-114, -114, -157], "LAK": [-113, -113, -154], "HSE06": [-116, -117, -161]}}, {"nucleus": "¹⁷O of atom 85", "neighbours_(and_how_many_O_each_metal_has)": "Ga at 1.90 Å (4 O), Ga at 1.91 Å (5 O), Ga at 1.94 Å (3 O)", "from_the_defect_Å": 3.02, "in_the_perfect_film": "Ga at 1.91 Å (4 O), Ga at 1.92 Å (4 O), Ga at 1.93 Å (5 O)", "moved_from_there_Å": 0.14, "spin_in_s,_p_and_d": {"r²SCAN": "0.011 0.039 0.000", "LAK": "0.011 0.042 0.000", "HSE06": "0.012 0.040 0.000"}, "isotropic_coupling_MHz": {"r²SCAN": -103, "LAK": -102, "HSE06": -108}, "principal_values_MHz": {"r²SCAN": [-95, -95, -119], "LAK": [-94, -94, -118], "HSE06": [-99, -100, -125]}}, {"nucleus": "⁶⁷Zn of atom 68", "neighbours": "O at 2.01, 2.02 and 2.26 Å; H at 1.66 Å; nearest metal Ga at 2.85 Å", "from_the_defect_Å": 1.66, "in_the_perfect_film": "O at 1.93, 1.97, 1.98, 2.27 and 2.37 Å; nearest metal Zn at 2.83 Å", "moved_from_there_Å": 0.3, "spin_in_s,_p_and_d": {"r²SCAN": "0.007 0.017 0.015", "LAK": "0.006 0.017 0.014", "HSE06": "0.008 0.020 0.014"}, "isotropic_coupling_MHz": {"r²SCAN": 29.5, "LAK": 24.7, "HSE06": 34.8}, "principal_values_MHz": {"r²SCAN": [23.6, 25.3, 39.6], "LAK": [18.3, 20.1, 35.5], "HSE06": [28.6, 30.2, 45.5]}}, {"nucleus": "⁶⁹Ga of atom 44", "neighbours": "O at 1.88, 1.89, 1.90, 1.99 and 2.12 Å; nearest metal Ga at 2.88 Å", "from_the_defect_Å": 6.07, "in_the_perfect_film": "O at 1.87, 1.90, 1.93, 1.95 and 2.16 Å; nearest metal Ga at 3.00 Å", "moved_from_there_Å": 0.18, "spin_in_s,_p_and_d": {"r²SCAN": "0.008 0.004 0.001", "LAK": "0.007 0.004 0.001", "HSE06": "0.007 0.004 0.001"}, "isotropic_coupling_MHz": {"r²SCAN": 151, "LAK": 133, "HSE06": 129}, "principal_values_MHz": {"r²SCAN": [148, 148, 157], "LAK": [130, 130, 140], "HSE06": [126, 126, 135]}}, {"nucleus": "⁶⁹Ga of atom 24", "neighbours": "O at 1.83, 1.84, 1.91, 1.92 and 2.32 Å; nearest metal Zn at 3.08 Å", "from_the_defect_Å": 4.8, "in_the_perfect_film": "O at 1.81, 1.87, 1.88 and 1.92 Å; nearest metal Ga at 2.78 Å", "moved_from_there_Å": 0.15, "spin_in_s,_p_and_d": {"r²SCAN": "0.007 0.005 0.001", "LAK": "0.006 0.005 0.001", "HSE06": "0.006 0.005 0.001"}, "isotropic_coupling_MHz": {"r²SCAN": 136, "LAK": 125, "HSE06": 122}, "principal_values_MHz": {"r²SCAN": [132, 133, 142], "LAK": [121, 121, 132], "HSE06": [118, 118, 129]}}, {"nucleus": "⁶⁹Ga of atom 4", "neighbours": "O at 1.85, 1.86, 1.88 and 1.88 Å; nearest metal Ga at 3.13 Å", "from_the_defect_Å": 4.32, "in_the_perfect_film": "O at 1.85, 1.86, 1.87 and 1.90 Å; nearest metal Zn at 2.98 Å", "moved_from_there_Å": 0.03, "spin_in_s,_p_and_d": {"r²SCAN": "0.008 0.003 0.001", "LAK": "0.007 0.003 0.001", "HSE06": "0.006 0.003 0.001"}, "isotropic_coupling_MHz": {"r²SCAN": 156, "LAK": 138, "HSE06": 125}, "principal_values_MHz": {"r²SCAN": [153, 154, 161], "LAK": [135, 135, 143], "HSE06": [122, 122, 130]}}], "ESR_pattern's_standard_deviation_mT": {"whole": {"r²SCAN": 114.7, "LAK": 118.0, "HSE06": 120.4}, "without_the_nucleus_that_adds_most": {"r²SCAN": 11.2, "LAK": 9.9, "HSE06": 9.3}}, "run_times": ["r²SCAN single point with spin, and hyperfine couplings, in VASP (168 atoms): 1,230 s on 16 vCPUs (Intel Xeon).", "LAK single point with spin, and hyperfine couplings, in VASP (168 atoms): 1,366 s on 16 vCPUs (Intel Xeon).", "HSE06 single point with spin, and hyperfine couplings, in VASP (168 atoms): 4,173 s on 32 vCPUs (AMD EPYC)."]}